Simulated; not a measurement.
{"formula": "C30H28N2O4S4", "space_group": "P-1", "property": "relaxed structure and formation energy", "method": {"name": "r²SCAN+rVV10", "program": "dft", "known_error": "On molecular and organic crystals with hydrogen in our tests, none with a Hubbard U, it put 14 formation energies 0.1 eV per atom below their measured enthalpies, and made volumes 5% too small, on average. Its competing phases and elements may have used any of our builds. Put on one zero, their energies agreed within 0.13 meV per atom in nine of ten, but about one magnetic run in fifty ended in another state."}, "notes": ["DFT took every step of the relaxation. No distortion of lower symmetry was looked for, except any that an order of spins or orbitals brings, so the crystal may be unstable against one.", "The hull is built from a list of measured and predicted phases of these elements, in the same method. Most of those were relaxed by a learned potential and then loosely by DFT, which in a few left the potential's cell as it was.", "The formation energy leaves out zero-point energy, which matters with so much hydrogen.", "The cohesive energy is relative to free atoms, and not to free molecules.", "An organic compound can lie far above the hull and still keep, since its bonds change only over high barriers.", "The groups are judged by their atoms' distances, and leave out bonds to metals.", "A label such as C1 counts that element's sites, in the structure's order.", "The formation energy is relative to graphite, H₂ molecules, O₂ molecules, N₂ molecules and orthorhombic S₈.", "Our list of phases has no other structure of this formula, so none was compared."], "caution": "Some of these results are doubtful; see the notes after them.", "values": {"formation_energy_eV_per_atom": -0.133, "energy_above_hull_meV_per_atom": 177, "cohesive_energy_eV_per_atom": 4.99, "band_gap_eV": 1.27, "gap_is_direct": false, "least_direct_gap_eV": 1.37, "density_g_per_cm3": 1.52, "volume_Å3_per_atom": 9.8, "magnetic_order": "none", "covalent_groups_of_non_metals_per_formula_unit": {"C30H28N2O4S4": 1}, "dimensions_of_bonding": 0, "is_polar": false, "nearest_neighbours_Å": {"C–H": 1.08, "C–O": 1.21, "C–C": 1.37, "C–N": 1.4, "C–S": 1.7}, "neighbours": {"C1 and C5": "1 O at 1.21 to 1.22 Å, 1 N at 1.40 Å and 1 C at 1.46 to 1.49 Å", "C2, C7 and C10": "1 H at 1.08 Å and 2 C at 1.39 to 1.40 Å (C–C–C 111 to 114°)", "C3, C4, C11 and C13": "2 C at 1.37 to 1.46 Å (110 to 129° apart) and 1 S at 1.70 to 1.74 Å", "C6": "3 C (1 at 1.37, 1 at 1.40 and 1 at 1.49 Å)", "C8": "3 H at 1.09 Å and 1 C at 1.52 Å", "C9, C14 and C15": "2 H at 1.09 to 1.10 Å (106 to 108° apart) and 2 C at 1.52 to 1.53 Å (C–C–C 112 to 114°)", "C12": "2 H at 1.09 Å (108° apart), 1 N at 1.45 Å and 1 C at 1.52 Å (N–C–C 113°)", "H1, H2, H3, H4, H5, H6, H7, H8, H9, H10, H11, H12, H13 and H14": "1 C at 1.08 to 1.10 Å", "O1 and O2": "1 C at 1.21 to 1.22 Å", "N": "3 C (2 at 1.40 and 1 at 1.45 Å)", "S1 and S2": "2 C at 1.70 to 1.74 Å (91 to 92° apart)"}, "lowest_mixture_of_other_formulas": [{"formula": "C", "share_of_atoms": 0.397}, {"formula": "CH4", "space_group": "I-43m", "share_of_atoms": 0.221, "formation_energy_eV_per_atom": -0.258, "structure_is_from": "the Materials Project"}, {"formula": "H2O", "space_group": "R-3", "share_of_atoms": 0.176, "formation_energy_eV_per_atom": -1.067, "structure_is_from": "the Materials Project"}, {"formula": "(NH4)2S5", "space_group": "P2_1/c", "share_of_atoms": 0.165, "formation_energy_eV_per_atom": -0.3, "structure_is_from": "the Materials Project"}, {"formula": "(NH4)2S", "space_group": "Fm-3m", "share_of_atoms": 0.04, "formation_energy_eV_per_atom": -0.377, "structure_is_from": "OQMD"}], "energy_above_that_mixture_meV_per_atom": 177}, "structure": {"cell": {"a": 5.096, "b": 5.311, "c": 24.919, "alpha": 84.81, "beta": 85.67, "gamma": 83.97}, "sites": [["C", "2i", -0.024, 0.1041, 0.2172], ["C", "2i", 0.0248, 0.8214, 0.436], ["C", "2i", 0.0642, 0.9876, 0.4738], ["C", "2i", 0.1009, 0.6765, 0.7064], ["C", "2i", 0.1171, 0.4297, 0.2605], ["C", "2i", 0.1855, 0.8722, 0.731], ["C", "2i", 0.1887, 0.8477, 0.3886], ["C", "2i", 0.2237, 0.1701, 0.9584], ["C", "2i", 0.2319, 0.4464, 0.1191], ["C", "2i", 0.3855, -0.0055, 0.7013], ["C", "2i", 0.3565, 0.0366, 0.3891], ["C", "2i", 0.3516, 0.3318, 0.1711], ["C", "2i", 0.4517, 0.8869, 0.6525], ["C", "2i", 0.4333, 0.2395, 0.9143], ["C", "2i", 0.5561, 0.4794, 0.9243], ["H", "2i", 0.1204, 0.315, 0.557], ["H", "2i", 0.0732, 0.3299, 0.9638], ["H", "2i", 0.1228, 0.0097, 0.9489], ["H", "2i", 0.1138, 0.3083, 0.1048], ["H", "2i", 0.1856, 0.7378, 0.3541], ["H", "2i", 0.0982, 0.614, 0.128], ["H", "2i", 0.3098, 0.1198, 0.9973], ["H", "2i", 0.3458, 0.2619, 0.8752], ["H", "2i", 0.357, 0.5503, 0.0365], ["H", "2i", 0.4, 0.6374, 0.9279], ["H", "2i", 0.5915, 0.0833, 0.9117], ["H", "2i", 0.48, 0.1508, 0.7137], ["H", "2i", 0.4668, 0.15, 0.1649], ["H", "2i", 0.5189, 0.541, 0.8145], ["O", "2i", 0.0349, 0.0411, 0.8172], ["O", "2i", 0.2491, 0.5982, 0.2689], ["N", "2i", 0.1521, 0.2901, 0.215], ["S", "2i", 0.2658, 0.6355, 0.6457], ["S", "2i", 0.3083, 0.1797, 0.4492]], "relaxed_in": "r²SCAN+rVV10", "before_relaxation": {"source": "a measured one from the Crystallography Open Database", "space_group": "P-1", "cell": {"a": 5.289, "b": 5.474, "c": 25.81, "alpha": 85.15, "beta": 84.36, "gamma": 87.27}, "sites": [["C", "2i", 0.004, 0.07, 0.2291], ["C", "2i", 0.051, 0.809, 0.4407], ["C", "2i", 0.064, 0.975, 0.474], ["C", "2i", 0.077, 0.725, 0.6968], ["C", "2i", 0.141, 0.391, 0.2689], ["C", "2i", 0.153, 0.912, 0.7224], ["C", "2i", 0.21, 0.826, 0.3983], ["C", "2i", 0.227, 0.182, 0.9605], ["C", "2i", 0.303, 0.437, 0.1407], ["C", "2i", 0.366, 0.029, 0.6924], ["C", "2i", 0.377, 0.007, 0.3963], ["C", "2i", 0.394, 0.29, 0.1863], ["C", "2i", 0.424, 0.927, 0.6458], ["C", "2i", 0.445, 0.257, 0.92], ["C", "2i", 0.451, 0.517, 0.8938], ["H", "2i", 0.0653, 0.3146, 0.5532], ["H", "2i", 0.0895, 0.3033, 0.9585], ["H", "2i", 0.169, 0.0258, 0.9535], ["H", "2i", 0.1872, 0.3469, 0.1233], ["H", "2i", 0.2078, 0.7216, 0.3717], ["H", "2i", 0.2188, 0.59, 0.1506], ["H", "2i", 0.2843, 0.171, 0.9949], ["H", "2i", 0.3081, 0.5444, 0.8727], ["H", "2i", 0.3985, 0.7735, 0.0629], ["H", "2i", 0.4309, 0.6329, 0.9205], ["H", "2i", 0.4514, 0.1453, 0.8928], ["H", "2i", 0.4529, 0.1566, 0.7033], ["H", "2i", 0.4612, 0.1312, 0.176], ["H", "2i", 0.4694, 0.6275, 0.8006], ["O", "2i", 0.004, 0.068, 0.8037], ["O", "2i", 0.273, 0.553, 0.2787], ["N", "2i", 0.185, 0.256, 0.2275], ["S", "2i", 0.2336, 0.6769, 0.6385], ["S", "2i", 0.311, 0.1699, 0.4494]]}}, "measured": ["The calculation began from the structure of COD 7116294 (Maini et al., Chemical communications (Cambridge, England), 2015, doi:10.1039/c4cc09177a)."], "notes_on_the_results": {"notes": ["The crystal's relaxation moved far from the starting structure.", "Its volume ends 10% smaller than in the measured structure from which it began. The calculation leaves out thermal and zero-point expansion.", "The strongest bonds, judged by their lengths, form separate C₃₀H₂₈O₄N₂S₄ groups, and the shortest contact between those is H–O at 2.11 Å. Between atoms other than H it is O–O at 3.08 Å.", "Started from a learned potential's guess instead, DFT ends with 62 of the 68 atoms over 0.15 Å from the places that are given, by up to 2.22 Å for H, in a cell that is strained by up to 4%. That is 107 meV higher for all 68 atoms together, though on another k-mesh.", "No moments survive from a start with parallel spins.", "The band gap is indirect, from the zone-boundary point k = (0, 0.5, 0) to the zone-boundary point k = (0.5, 0.5, 0.5). The least direct gap lies at the zone-boundary point k = (0.5, 0.5, 0.5). Here k is in the reciprocal axes of the conventional cell.", "In our tests on crystals of molecules, so narrow a gap in r²SCAN+rVV10 was typically 25 to 40% narrower than HSE06's, which may itself be too narrow."]}, "run_times": {"relaxation_and_ground_state": ["The learned potential PET-MAD, first guess at the structure, which DFT may not use (68 atoms): 93 s on 4 vCPUs (AMD EPYC).", "r²SCAN+rVV10 single point, 2 runs (68 atoms, 18 k-points, spin-polarised): 17 to 18 s each on 16 vCPUs (AMD EPYC).", "r²SCAN+rVV10 relaxation, 7 runs (68 atoms): from 11 s (16 k-points, 2 steps) to 46 s (18 k-points, 14 steps) on 16 vCPUs, summing to 3.1 min.", "r²SCAN+rVV10 single point with band energies, 2 runs (68 atoms, 25 k-points): 35 s (bands at 36 k-points) and 37 s (bands at 66 k-points) on 16 vCPUs.", "Together these used 85 vCPU-minutes."]}}